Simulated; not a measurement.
{"property": "core-level binding energies and their shifts (XPS)", "surface": "Si(111), with one OH on each top Si atom", "species": "The face's own top atoms, with nothing added.", "structure_from": "r²SCAN+rVV10 in our DFT code relaxed it.", "series": ["Core levels of Si(111), changing how the surface is ended"], "slab": "The slab was cut from the bulk crystal, with 3 bilayers and an H-capped back. The lowest bilayer and its H are held. The best arrangements from annealing with the learned potential PET-MAD-S were at most 0.01 eV lower in DFT. Here its cell has 54 Si, 18 H and 9 O in all, on 1.15 nm². The full, ordered layer is an idealised ending.", "definition": "A binding energy is the energy that takes one electron out of that atom's core shell, with the other electrons relaxed and the nuclei held, as in the main line of an X-ray photoelectron spectrum (XPS). It counts from the clean face's vacuum level, with the substrate's own lines held where they are on the clean face, as spectra are aligned in practice. A measured spectrum counts from the sample's Fermi level, and so lies several eV lower, so it's the distances between the lines here, the substrate's included, that compare with one. A shift is this line less the other, so that a positive one is a higher binding energy. Its initial-state part is the change in the depth of the shell's Kohn–Sham level without a hole, and its final-state part is the rest, which is negative where the hole is better screened. Satellites, multiplets and vibrations are left out.", "method": "Plane-wave PAW DFT in VASP 6.6.1, in r²SCAN, HSE06 and PBEsol, all on that one structure, with a cutoff of 450 eV, real-space projectors, Gaussian smearing of 0.05 eV, a shifted 2×2 mesh, and the Coulomb kernel cut off across the vacuum. The PAW files are Si_GW, H and O. Each energy is the difference of two self-consistent total energies, with and without the hole (ΔSCF). The hole is spherical and has no spin, and the rest of the core is frozen. The runs have no spin. The electron leaves the slab. Our own classical correction turns the thin slab, with a hole in every cell, into a thick solid with one hole. It treats the hole as a charge in a layered dielectric (after Komsa and Pasquarello, Phys. Rev. Lett. 110, 095505, 2013), whose permittivity is the slab's own answer to a field in r²SCAN. With a hole the bands' fillings are held, with few or no empty bands, so VASP's warnings of too few bands and of their order are expected. The energy is minimised until a step gains under 3 meV, or for at most 16 steps (twice, if those still gain over 30), in PBEsol from the ground state's orbitals, and then in each other functional from the last one's. That aims at the state which grows out of the ground state, though where the hole pulls an empty level down, electrons can drift into it. HSE06 took one point of that mesh, plus r²SCAN's change from there to the whole mesh. Charges are Bader's, from critic2, and count the hole's own. They're only a rough guide to a shift, since a hole makes its atom's basin swell, and the border between two atoms of one element moves easily. A bond here is a distance within about 0.4 Å of the sum of two covalent radii.", "scale": "The calculation gives only differences, so each functional is made to match one measured line of each element, which no shift depends on: O 1s at 539.9 eV in H2O gas (as given by Ozaki et al., 2016); Si 2p3/2 at 107.1 eV in SiH4 gas (our estimate from the 107.3 eV that Ozaki et al., 2016 give for Si 2p, which we take for the doublet's centre).", "known_errors": "Our lab check was on bare and ended faces of Si, Ge, diamond and SiC, small organic molecules on Si and Ge, and bare III–V faces. r²SCAN missed 31 measured shifts between two lines of one element in one sample by 0.12 eV on average, or 25% of their mean size (HSE06 by 0.12 eV and PBEsol by 0.14 eV), and by 0.6 at most, and had the right sign in 24 of the 25 of 0.2 eV or more. It missed 6 distances between lines of unlike elements by 0.17 eV on average, or 0.06% (HSE06 by 0.16 eV and PBEsol by 0.24 eV), and by 0.3 at most. In a change of those from one species or surface to another it missed by 0.23 eV, or 25% of the changes' mean size. That met our own marks. On the molecules by which we chose the PAW files, r²SCAN's shifts differed on average from those of all-electron PySCF, whose whole core relaxes, by 0.03 eV for O (2%; 8 molecules; 0.05 eV in the final-state part alone) and 0.18 eV for Si (7%; 6 molecules; 0.11 eV in the final-state part alone). In tests on a few insulators and semiconductors, a line moved by 0.03 eV on average and 0.16 at most with the holes twice as far apart, at the same coverage (21 holes, in PBEsol); by 0.03 eV on average and 0.10 at most with a thicker slab (9 holes, in PBEsol); by 0.01 eV on average and 0.08 at most with a finer k-mesh (15 holes, in PBEsol); by 0.03 eV on average and 0.13 at most with a cutoff of 600 eV and exact projectors (9 holes, in r²SCAN). A line also depends on its structure: bonds 0.02 Å shorter moved one molecule's Hf 4f by 0.22 eV.", "substrate": {"about": "Its own lines are of a hole on one atom near the clean slab's middle, which is only 5 Å under its outermost atoms, moved by their initial-state shifts to the mean of that element's atoms there.", "binding_energy_eV": {"Si 2p3/2": {"r²SCAN": 103.62, "HSE06": 103.79, "PBEsol": 103.75}}, "electronic_permittivity_in_the_slab's_middle_in_r²SCAN": 10.9}, "lines": [{"line": "O 1s", "atom": "O1", "which_is": "O bonded to H and Si", "atoms_like_it_with_itself": 9, "bond_lengths_ang": {"H": [0.96], "Si": [1.67]}, "height_over_the_clean_face's_outermost_heavy_atom_ang": 0.0, "binding_energy_eV": {"r²SCAN": 536.43, "HSE06": 536.43, "PBEsol": 536.38}, "in_r²SCAN": {"bader_charge_without_and_with_the_hole_e": [-1.43, -0.9], "correction_for_the_hole's_images_already_included_eV": 2.55}}, {"line": "Si 2p3/2", "atom": "Si2", "which_is": "Si bonded to O and 3 Si", "atoms_like_it_with_itself": 9, "bond_lengths_ang": {"O": [1.67], "Si": [2.35, 2.35, 2.35]}, "height_over_the_clean_face's_outermost_heavy_atom_ang": -1.7, "binding_energy_eV": {"r²SCAN": 104.4, "HSE06": 104.55, "PBEsol": 104.43}, "shifts": [{"from": "the substrate's own line", "eV": {"r²SCAN": 0.78, "HSE06": 0.76, "PBEsol": 0.68}, "initial-state_part_in_r²SCAN_eV": 0.39, "final-state_part_in_r²SCAN_eV": 0.39}], "in_r²SCAN": {"bader_charge_without_and_with_the_hole_e": [0.81, -0.33], "correction_for_the_hole's_images_already_included_eV": 2.34}}, {"line": "Si 2p3/2", "atom": "Si3", "which_is": "Si bonded to 4 Si", "atoms_like_it_with_itself": 9, "bond_lengths_ang": {"Si": [2.34, 2.35, 2.35, 2.36]}, "height_over_the_clean_face's_outermost_heavy_atom_ang": -2.4, "binding_energy_eV": {"r²SCAN": 103.34, "HSE06": 103.51, "PBEsol": 103.49}, "shifts": [{"from": "the substrate's own line", "eV": {"r²SCAN": -0.28, "HSE06": -0.28, "PBEsol": -0.26}, "initial-state_part_in_r²SCAN_eV": -0.41, "final-state_part_in_r²SCAN_eV": 0.13}], "in_r²SCAN": {"bader_charge_without_and_with_the_hole_e": [-0.01, -1.57], "correction_for_the_hole's_images_already_included_eV": 2.3}}], "agreement_of_the_functionals": {"shifts_whose_sign_they_agree_on": 2, "shifts_whose_sign_they_disagree_on": 0, "their_mean_span": "0.06 eV, or 11% of the shifts' mean size"}, "structure": {"about": "In Å, with z along the outward normal. The atoms with lines are numbered, and the slab's nearest atoms follow.", "cell_ang": [[11.531, 0.0, 0.0], [-5.766, 9.986, 0.0], [0.0, 0.0, 21.0]], "atoms": ["O1 0.00 0.00 0.00", "Si2 -5.77 3.44 -1.67", "Si3 -3.84 4.56 -2.44", "H 0.00 0.84 0.47", "Si 0.00 0.11 -1.67", "O -5.77 3.33 0.00", "H -5.77 4.17 0.47", "Si -3.84 6.77 -1.67", "Si -3.84 4.59 -4.80", "Si -5.77 1.23 -2.44", "Si -7.69 4.56 -2.45", "Si -1.92 3.44 -1.67", "H -1.91 -2.50 0.47", "H -3.82 7.50 0.47", "Si 0.00 -2.10 -2.44", "O -3.84 6.66 0.00", "Si 1.92 1.23 -2.44", "Si -1.92 1.23 -2.45", "O -1.92 3.32 0.00", "H -1.91 4.16 0.47"]}, "run_times": ["the ground state of a slab in VASP, in PBEsol and then r²SCAN, with its answer to a field (81 atoms): 443 s on 16 vCPUs (Intel Xeon).", "the ground state of a slab in VASP, in PBEsol and then r²SCAN and then HSE06 (81 atoms): 786 s on 16 vCPUs (AMD EPYC).", "a core hole of a slab in VASP, in PBEsol and then r²SCAN, 4 runs (81 atoms): 206 to 406 s each on 16 vCPUs (AMD EPYC, Intel Xeon).", "a core hole of a slab in VASP, in PBEsol and then r²SCAN and then HSE06, 4 runs (81 atoms): 320 to 528 s each on 16 vCPUs (AMD EPYC)."]}